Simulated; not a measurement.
{"formula": "MgTiO3", "space_group": "R-3", "property": "how the gap and the moments change with volume and pressure", "method": {"name": "a calculation under pressure, starting from the crystal as relaxed in r²SCAN+D3", "program": "our DFT code", "run_in": "r²SCAN+D3", "as_run": ["Our DFT code calculated the response to pressure, in r²SCAN+D3."], "in_general": "The crystal is held at 2% less and more volume, or 1% if its gap is narrow, with its shape and atoms relaxed, in the ground state's own method and magnetic order. The gap is that method's own, and not a hybrid's. No slope counts where the two sides differ widely, as when another band edge or spin state takes over. Our DFT code or VASP gives each cell's forces, stress, moments and levels. Our DFT code relaxes the atoms, and our own scripts do so for VASP, whose stress they correct for its cutoff. They also choose the cells and take differences."}, "notes": ["Our DFT code calculated the response to pressure, in r²SCAN+D3."], "values": {"gap's_slope_with_the_logarithm_of_the_volume_in_eV": -1.86, "gap's_slope_with_pressure_in_meV_per_GPa": 10.2, "least_direct_gap's_slope_with_the_logarithm_of_the_volume_in_eV": -1.98, "growth_of_the_moments_for_1%_more_volume_in_%": null, "bulk_modulus_under_hydrostatic_pressure_in_GPa": 182}, "structure": {"cell": {"a": 5.038, "c": 13.812}, "sites": [["Mg", "6c", 0, 0, 0.1454], ["Ti", "6c", 0, 0, 0.356], ["O", "18f", 0.0181, 0.3714, 0.9198]], "relaxed_in": "r²SCAN+D3", "starting_structure": "a measured one from the Crystallography Open Database"}, "notes_on_the_results": {"notes": ["Under pressure: with 2% less and more volume (steps of 0.02 in ln V), and the shape and atoms relaxed, the pressure changes by +3.79 and −3.48 GPa, which is a bulk modulus of 182 GPa. Each 1% of volume changes a by 0.28% and c by 0.44%.", "The r²SCAN+D3 gap changes by +38 meV when squeezed and by −37 meV when stretched, so dE/d ln V is −1.86 eV and dE/dP is 10.2 meV per GPa.", "The least direct gap changes by +40 meV when squeezed and by −39 meV when stretched, so its dE/d ln V is −1.98 eV and its dE/dP is 10.9 meV per GPa."]}, "run_times": {"this_calculation": ["Our DFT code, r²SCAN+D3 relaxation in a fixed cell, 5 runs (10 atoms, 432 k-points): from 13 s (6 steps) to 30 s (3 steps) on 16 vCPUs (Intel Xeon), summing to 97 s.", "Our DFT code, r²SCAN+D3 single point with band energies, 3 runs (10 atoms, 98 k-points, bands at 45 k-points): 5 to 6 s each on 4 vCPUs (Intel Xeon), summing to 16 s.", "Together these used 27 vCPU-minutes."]}}